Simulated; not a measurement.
{"formula": "LaHfZrN3", "space_group": "P2_1/m", "property": "Bader charges", "method": {"name": "r²SCAN, with Bader's analysis of the density", "program": "our DFT code", "known_error": "In our tests on over 100 crystals, our DFT code's and VASP's mean charges of an element differed by 0.01 e in the median, and by about 0.3 e at most, in perchlorates, where our DFT code's match a calculation with all the electrons."}, "notes": ["A Bader charge is not an oxidation state: in a salt it's usually smaller, and in an alloy it also counts how the atoms share the space.", "Our own script averages the atoms' charges, and gives any maximum of the density on a bond between two like atoms of a non-metal or metalloid to those atoms.", "Electrons between the atoms, as in an electride, count as an atom's unless the density has a maximum there.", "The values leave out spin–orbit coupling."], "structure": {"cell": {"a": 5.808, "b": 3.391, "c": 8.73, "beta": 103.18}, "sites": [["La", "2e", 0.1505, 0.25, 0.194], ["Hf", "2e", 0.368, 0.25, 0.8527], ["Zr", "2e", 0.7319, 0.25, 0.4585], ["N", "2e", 0.0626, 0.25, 0.6543], ["N", "2e", 0.5355, 0.25, 0.6497], ["N", "2e", 0.7251, 0.25, 0.0147]], "relaxed_in": "r²SCAN", "starting_structure": "a calculated one from the Alexandria database"}, "values": {"mean_charges_e": {"La": 1.59, "Hf": 1.96, "Zr": 2.0, "N": -1.85}, "mean_basin_volumes_Å3": {"La": 18.7, "Hf": 12.4, "Zr": 12.5, "N": 13.4}}, "ground_state": {"method": "r²SCAN", "program": "our DFT code", "energy_above_hull_meV_per_atom": 79, "magnetic_order": "none"}, "run_times": {"this_property": ["Our DFT code, r²SCAN single point with Bader charges (12 atoms, 540 k-points): 36 s on 16 vCPUs (Intel Xeon)."]}}